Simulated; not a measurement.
{"formula": "La2Pd5Ge", "space_group": "I4mm", "property": "electric field gradients and quadrupole couplings", "method": {"name": "r²SCAN", "program": "our DFT code", "known_error": "In our tests on 74 crystals, 83 quadrupole couplings of various elements lay typically 10% from the measured ones, and within 25% four times in five, though small ones can be far off."}, "notes": ["The gradients are for atoms at rest. Vzz is the tensor's principal value of largest size. A coupling is the size of eQVzz/h, for the isotope's tabulated quadrupole moment Q (Stone, IAEA, INDC(NDS)-0833, 2021). A site's number counts its element's sites in the structure's order."], "caution": "Some of these results are doubtful; see the notes after them.", "structure": {"cell": {"a": 6.157, "c": 8.559}, "sites": [["La", "4b", 0, 0.5, 0], ["Pd", "2a", 0, 0, -0.0017], ["Pd", "8c", 0.222, 0.222, 0.7454], ["Ge", "2a", 0, 0, 0.3059]], "relaxed_in": "r²SCAN", "starting_structure": "a calculated one from the Alexandria database"}, "values": {"sites": {"La": {"Vzz_1e21_V_per_m2": 6.88, "asymmetry": 0.16, "Vzz_axis": "at right angles to c", "isotope": "139La", "quadrupole_coupling_size_MHz": 34.3, "highest_NQR_line_MHz": 7.32}, "Pd1": {"Vzz_1e21_V_per_m2": -12.3, "asymmetry": 0.0, "isotope": "105Pd", "quadrupole_coupling_size_MHz": 196, "highest_NQR_line_MHz": 58.9}, "Pd2": {"Vzz_1e21_V_per_m2": -12.9, "asymmetry": 0.14, "isotope": "105Pd", "quadrupole_coupling_size_MHz": 205, "highest_NQR_line_MHz": 61.3}, "Ge": {"Vzz_1e21_V_per_m2": 4.85, "asymmetry": 0.0, "isotope": "73Ge", "quadrupole_coupling_size_MHz": 23.0, "highest_NQR_line_MHz": 3.83}}}, "ground_state": {"method": "r²SCAN", "program": "our DFT code", "energy_above_hull_meV_per_atom": 88, "magnetic_order": "none"}, "notes_on_the_results": {"notes": ["The gradient at Pd1 and Pd2 is what is left of large parts that cancel. In our repeats of gradients over 0.3 × 10²¹ V/m² that passed our other checks, our DFT code's and VASP's sizes differed by over a quarter at 3 of 36 sites of Pd and 12 of 55 of Pt.", "At Pd1, Pd2 and Ge, a coarser mesh of k-points may change the gradient by up to a quarter, or by 0.04 × 10²¹ V/m² where it is small."]}, "run_times": {"this_property": ["Our DFT code, r²SCAN single point with electric field gradients (8 atoms, 2,400 k-points): 19 s on 16 vCPUs (AMD EPYC).", "Our DFT code, r²SCAN single point with electric field gradients (8 atoms, 1,152 k-points): 44 s on 4 vCPUs (Intel Xeon).", "Together these used 8.0 vCPU-minutes."]}}